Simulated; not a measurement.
{"formula": "GaSiTe3", "space_group": "P-31m", "property": "Bader charges", "method": {"name": "r²SCAN+rVV10, with Bader's analysis of the density", "program": "our DFT code", "known_error": "In our tests on over 100 crystals, our DFT code's and VASP's mean charges of an element differed by 0.01 e in the median, and by about 0.3 e at most, in perchlorates, where our DFT code's match a calculation with all the electrons."}, "notes": ["A Bader charge is not an oxidation state: in a salt it's usually smaller, and in an alloy it also counts how the atoms share the space.", "Our own script averages the atoms' charges, and gives any maximum of the density on a bond between two like atoms of a non-metal or metalloid to those atoms.", "The values leave out spin–orbit coupling.", "The remaining notes are on the crystal's structure and ground state.", "The ground state's two gaps alone don't show whether spin–orbit coupling has inverted the bands.", "With spin–orbit coupling a gap in r²SCAN+rVV10 is usually too narrow, unless the bands are inverted, so it needn't be nearer the real one than the gap without."], "caution": "The crystal's structure or ground state is in some doubt; see the notes after the results.", "structure": {"cell": {"a": 6.887, "c": 7.111}, "sites": [["Ga", "2c", "1/3", "2/3", 0], ["Si", "2e", 0, 0, 0.1615], ["Te", "6k", 0.3515, 0, 0.2524]], "relaxed_in": "r²SCAN+rVV10", "starting_structure": "a calculated one from the Alexandria database"}, "values": {"mean_charges_e": {"Ga": 0.73, "Si": 0.69, "Te": -0.47}, "mean_basin_volumes_Å3": {"Ga": 15.7, "Si": 16.2, "Te": 38.1}}, "ground_state": {"method": "r²SCAN+rVV10", "program": "our DFT code", "energy_above_hull_meV_per_atom": 51, "magnetic_order": "none"}, "notes_on_the_results": {"notes": ["The remaining notes are on the crystal's structure and ground state.", "In r²SCAN+rVV10, a gap as narrow as this crystal's is often half the real one, or less."]}, "run_times": {"this_property": ["Our DFT code, r²SCAN+rVV10 single point with Bader charges (10 atoms, 150 k-points): 24 s on 4 vCPUs (AMD EPYC)."]}}